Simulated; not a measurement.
{"formula": "Mo6Co7", "space_group": "R-3m", "property": "plasma frequency and Fermi velocity", "method": {"name": "r²SCAN", "program": "The DFT code and BoltzTraP2 26.3.1", "known_error": "In our tests on 28 metals, its plasma frequencies missed the measured ones by 13% in the median and were mostly too high, most of all in the magnets Fe and FeSn, at 1.7 and 2.6 times the measured."}, "notes": ["BoltzTraP2 interpolated the bands from 1008 irreducible k-points. The sums over the Fermi surface are at 300 K, without spin–orbit coupling. The plasma frequency is Drude's, unscreened. All electrons are taken to have one mean free path λ, which isn't calculated. Correlations that make electrons heavier are left out.", "These are the figures of the magnetic order that is given, and can change much with that order.", "The remaining notes are on the crystal's structure and ground state.", "r²SCAN puts the magnetic metals Cr, Fe and Co too low in energy beside many of their compounds, so one that has been made can seem unstable, most of all where that element is among its competing phases.", "r²SCAN can give a metal moments that are too large, or that the real one lacks, and can choose the wrong order."], "caution": "The crystal's structure or ground state is in some doubt; see the notes after the results.", "structure": {"cell": {"a": 4.756, "c": 25.549}, "sites": [["Mo", "6c", 0, 0, 0.1666], ["Mo", "6c", 0, 0, 0.3479], ["Mo", "6c", 0, 0, 0.4529], ["Co", "3a", 0, 0, 0], ["Co", "18h", 0.1681, 0.8319, 0.9243]], "relaxed_in": "r²SCAN", "starting_structure": "a measured one from the Crystallography Open Database"}, "values": {"plasma_frequency_eV": 2.7, "rms_fermi_velocity_1e5_m_per_s": 2.06, "resistivity_times_mean_free_path_1e-16_ohm_m2": 16.0, "lowest_plasma_frequency_eV": 2.47, "highest_plasma_frequency_eV": 2.81, "resistivity_times_mean_free_path_along_best_axis_1e-16_ohm_m2": 14.8, "resistivity_times_mean_free_path_along_worst_axis_1e-16_ohm_m2": 19.4, "spin_polarisation_of_current_percent": 41}, "ground_state": {"method": "r²SCAN", "program": "dft", "energy_above_hull_meV_per_atom": 83, "magnetic_order": "ferromagnetic", "kind_of_order_is_decided_in_this_method": false}, "notes_on_the_results": {"notes": ["The plasma frequency is 2.81 eV in the ab plane and 2.47 along c, with a root mean square of 2.70.", "The resistivity times λ is 14.8 × 10⁻¹⁶ Ω m² in the ab plane and 19.4 along c, with a harmonic mean of 16.0.", "The mean plasma frequency is 2.27 eV for the majority spin and 1.46 eV for the minority spin, which add in squares. In these sums the two spins have 0.38 and 0.47 states per eV and atom, with root-mean-square velocities of 2.59 and 1.50 × 10⁵ m/s. With one relaxation time, the current's spin polarisation is 41%, in favour of the majority spin.", "The remaining notes are on the crystal's structure and ground state.", "The magnetic order is undecided, since the lowest states are too close to rank with confidence."]}, "run_times": {"this_property": ["r²SCAN single point with band energies, 10 runs (13 atoms, 578 k-points, spin-polarised): from 42 s (bands at 58 k-points) to 1.8 min (bands at 336 k-points) on 16 vCPUs, summing to 11 min.", "BoltzTraP2, band interpolation and Boltzmann transport, 4 runs (13 atoms, 22 bands): from 7 s (58 irreducible k-points) to 12 s (1,008 irreducible k-points) on 4 vCPUs (AMD EPYC), summing to 34 s.", "Together these used 3.0 vCPU-hours."]}}